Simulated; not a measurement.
{"film": "amorphous In₂O₃", "defect": "two H in an oxygen vacancy", "method": "Plane-wave PAW DFT in our DFT code, at the one k-point (¼, ¼, ¼) and at the film's own fixed lattice. r²SCAN found the structures, with the middle of a smooth cutoff at 330 eV in the searches and then at 540 eV. HSE06, DD-PBE0 and HISS are single points at those structures, at 510 eV. DD-PBE0 has 1/ε∞ = 0.243 of exact exchange, by the film's calculated ε∞, and HISS is a double range-separated hybrid. An even number of electrons was relaxed without spin, and then tested for a lower magnetic state in r²SCAN, but in the hybrids only at saddles with a narrow gap. \"HSE06, relaxed\" is no single point, but has each structure converged again in HSE06. At each charge DFT relaxed starting structures about the site, and for a full shell that stayed there a learned potential proposed more. The lowest form at the site was taken, which needn't be the lowest in the cell. Where hops were searched, it then settled, step by step, into any lower minimum that it reaches with its electrons kept, either over less than 0.2 eV or, if that minimum is no hop away, by a way no higher than its lowest hop. Values are for the settled form unless they say otherwise. At charge 0 only forms with both H on metals were searched, and others may lie lower. At +2, which was searched less widely, the pair is H₂, or one H on metal with a hydroxyl near it. A formation energy has the Fermi level at the conduction edge, counts O from ½O₂ and H from ½H₂ at rest, and has Kumagai and Oba's correction for a charge's images. A level (q/q′) is the Fermi level at which those charges tie. Levels are counted from the same method's conduction edge in the perfect cell, with its atoms at rest, so a negative one is in the gap and a positive one in the band. A hop moves an O or H by over 1.5 Å to another site, or changes what an H is bonded to. It keeps any trapped electrons at every minimum and saddle on its way, and in r²SCAN has a barrier back of at least 0.15 eV. Its barrier is r²SCAN's highest saddle over the start, with no zero-point energy or correction for images. Where it has several, those within 0.1 eV of that one were tested too, and some lower ones, as where its prefactor is large. Its rate adds the waiting time over any of them that lengthens the wait by a quarter or more in some method. An untested one may still be the slowest. A rate is along that one way, and counts no time in any minimum but the start. A hop's end may fall further. A single hop may be undone, so these aren't the activation energies of diffusion. Rates are from harmonic transition-state theory with quantum modes and no thermal expansion, times Skodje and Truhlar's tunnelling factor for a parabolic barrier. A prefactor is one saddle's rate divided by exp(−barrier/kT), so it includes the zero-point energy, which the barrier leaves out. Every method's rate has r²SCAN's prefactor, in which any other mode within 15 cm⁻¹ of zero counts as 15. A site that has no such form, as one that traps nothing, has no value. A hop is a site's lowest of its sort in r²SCAN, even where the defect would sooner ionise. A site has no value where none of that sort was converged, and may have none where its search suggests a lower one, so those that have one needn't be typical. Nor has it one in a method in which the hop is shallow, with a filled level at its start or a counted saddle over the conduction edge or within 0.3 eV of it. Two sites of a cell that give the same values, as where they lead to one form, count once. Each quantity is over the sites that have it in all the methods shown, and a method that lacks over a fifth of its sites isn't shown. Sites are grouped by the metals about the vacant site, the hydroxyl's O or the hydride, and for a level about the O that was taken out.", "film's_making": "The film is modelled by 7 cubic, periodic and stoichiometric cells of 180 atoms, with no surface and no hydrogen of their own. A learned potential cooled each from a melt, at 30 K/ps from 1,900 to 700 K, at no pressure. Most compositions were cooled more slowly, but those like this one then tend to crystallise. 5 more of this film's cells were dropped for beginning to crystallise. r²SCAN relaxed the cells to zero pressure, though a cube keeps a shear stress of about 1 GPa, and aged them: it put a vacancy (neutral, and +2) or a proton at each O, or a hydride beside each metal atom, relaxed, undid that and relaxed again, and kept any form that was over 0.04 eV lower with no O–O or metal–metal bond. A wider search can still find lower ones. A sputtered or ALD film isn't made so, and its structure may differ.", "known_errors": {"levels": "At 34 sites r²SCAN's search was repeated with twice the effort and another seed. Of their 60 forms, 49 kept their energy within 0.05 eV. Seven came out lower, by up to 0.4 eV (about 30% of r²SCAN's gap), and four higher, by up to 0.75. Forms in five compositions were relaxed again in cells eight times as large, in r²SCAN at the lower cutoff and with no new search. Some bare vacancies then gave their electrons to the band, and fell by 0.4 to 1.5 eV (30% of r²SCAN's gap or more), so the small cell can hold forms that a film wouldn't. They were all three neutral ones whose filled level lay within 0.3 eV of the conduction edge, three of 13 from there to 0.7, and seven of nine at +1 within 0.6, but none of 13 deeper forms. With electrons kept at the defect, 39 levels moved by 0.05 eV (root mean square; 4% of that gap), and 81 formation energies by 0.06, but 20 others, in which more than five atoms move over 0.5 Å, by 0.18 (15%). At the same structures, 16 r²SCAN levels differed in VASP by 0.04 eV, and 40 formation energies by 0.07 (root mean squares; 3 and 5% of the gap). From each method's conduction edge, 29 levels lay on average 0.57 eV higher in r²SCAN than in the RPA with G₀W₀'s edge, and 0.40 higher in HSE06 (19 and 14% of G₀W₀'s gap). DD-PBE0's and HISS's differed from the RPA's by 2 and 5% of it (root mean squares), though their gaps are 17% wider.", "hops": "At 34 sites r²SCAN's search was repeated with twice the effort and another seed. Of their 50 lowest barriers, 37 stayed within 0.05 eV. The rest moved by a median of 24%, and three several-fold, mostly as the defect began in another form. At the full cutoff and with opposite finite differences, 12 hops' r²SCAN prefactors moved by 0.08 of a decade (root mean square; 20%), but the harmonic approximation itself wasn't tested. Converged again in cells eight times as large, in r²SCAN at the lower cutoff, 61 barriers moved by 0.10 eV (root mean square; 12% of their mean), and most where the defect rearranges the film widely. Nine more had saddles whose filled level lay over r²SCAN's conduction edge or within 0.3 eV of it, and at least four of those ionised. Even with their electrons kept at the defect, the nine fell by 25% on average (17% in HSE06 at those structures), and two by over 75%. At the same structures, 31 r²SCAN barriers differed in VASP by 0.05 eV (root mean square; 6%). Against the RPA at the same structures, 36 barriers of defects with H were on average 12% lower in r²SCAN, and 7 to 8% in HSE06 and DD-PBE0, while HISS's scattered by 12%. For 24 of bare vacancies, the root mean square difference was 5% in HSE06 and DD-PBE0, 10% in r²SCAN and 14% in HISS."}, "lab_check": {"levels": "We found no measured thermodynamic level or formation energy of this defect in an amorphous film, so those and their trends with composition are unchecked. HSE06's gap of amorphous InGaZnO₄ is 21% under measured ones, and DD-PBE0's and HISS's are 8 to 9% over.", "hops": "We found no measured barrier or rate that is known to be this defect's, so these values are unchecked. Models of films' anneals and transistors' drift that were built on like calculations have missed their tests against measurements."}, "density_g/cm³": 6.77, "sites": "7 in 7 cells, each chosen at random, apart from its cell's others", "of_which_are_in_a_lower_form_of_their_cell,_to_which_the_defect_led,_and_needn't_be_typical": 1, "the level (+2/0) from the conduction edge once each charge has made the most downhill of its lowest few hops, if any, in eV": {"sites": 7}, "the formation energy at charge +2, in eV": {"sites": 7}, "the formation energy at charge 0, in eV": {"sites": 6}, "the energy of filling the same site's vacancy from H₂, from charge 0 to 0, for each H and with electrons at the conduction edge, in eV": {"sites": 4}, "the energy of filling the same site's vacancy from H₂, from charge +2 to 0, for each H and with electrons at the conduction edge, in eV": {"sites": 4}, "the barrier of the lowest hop found at charge 0 (from two H on metals to one H on metal and a hydroxyl), in eV": {"sites": 4, "note": "In r²SCAN the defect would probably ionise first at 2 of them."}, "log10 of the rate per second of the lowest hop found at charge 0 (from two H on metals to one H on metal and a hydroxyl), at 100 °C": {"sites": 4}, "log10 of the rate per second of the lowest hop found at charge 0 (from two H on metals to one H on metal and a hydroxyl), at 250 °C": {"sites": 4}, "log10 of the rate per second of the lowest hop found at charge 0 (from two H on metals to one H on metal and a hydroxyl), at 400 °C": {"sites": 4}, "the barrier of the lowest hop found at charge 0 (H moves among the metals), in eV": {"sites": 6, "note": "In r²SCAN the defect would probably ionise first at 2 of them."}, "log10 of the rate per second of the lowest hop found at charge 0 (H moves among the metals), at 100 °C": {"sites": 6}, "log10 of the rate per second of the lowest hop found at charge 0 (H moves among the metals), at 250 °C": {"sites": 6}, "log10 of the rate per second of the lowest hop found at charge 0 (H moves among the metals), at 400 °C": {"sites": 6}}